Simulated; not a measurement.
{"formula": "MgCd2O3", "space_group": "Cmc2_1", "property": "Bader charges", "method": {"name": "r²SCAN, with Bader's analysis of the density", "program": "our DFT code", "known_error": "In our tests on over 100 crystals, our DFT code's and VASP's mean charges of an element differed by 0.01 e in the median, and by about 0.3 e at most, in perchlorates, where our DFT code's match a calculation with all the electrons."}, "notes": ["Sites are numbered by element in the order of the structure's list, and are given only where an element's atoms differ by 0.05 e or more.", "A Bader charge is not an oxidation state: in a salt it's usually smaller, and in an alloy it also counts how the atoms share the space.", "Our own script averages the atoms' charges, and gives any maximum of the density on a bond between two like atoms of a non-metal or metalloid to those atoms.", "The remaining notes are on the crystal's structure and ground state.", "The gap of an oxide of Zn, Cd, In or tetravalent Sn in r²SCAN is often half the real one."], "structure": {"cell": {"a": 10.558, "b": 6.085, "c": 5.444}, "sites": [["Mg", "4a", 0, 0.1608, 0], ["Cd", "8b", 0.1629, 0.3277, 0.4901], ["O", "4a", 0, 0.1366, 0.3603], ["O", "8b", 0.1533, 0.3209, 0.9001]], "relaxed_in": "r²SCAN", "starting_structure": "a calculated one from the Alexandria database"}, "values": {"mean_charges_e": {"Mg": 1.73, "Cd": 1.2, "O": -1.38}, "charges_of_unlike_sites_e": {"O1": -1.45, "O2": -1.34}, "mean_basin_volumes_Å3": {"Mg": 5.1, "Cd": 17.1, "O": 16.0}}, "ground_state": {"method": "r²SCAN", "program": "our DFT code", "energy_above_hull_meV_per_atom": 85, "magnetic_order": "none"}, "run_times": {"this_property": ["Our DFT code, r²SCAN single point with Bader charges (12 atoms, 216 k-points): 11 s on 4 vCPUs (AMD EPYC)."]}}